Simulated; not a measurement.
{"formula": "Cs2RbYF6", "space_group": "Fm-3m", "property": "electronic permittivity and Born charges", "method": {"name": "HSE06 perturbation theory, with the ions held, on the structure from r²SCAN", "program": "dft", "known_error": "In our tests of HSE06 on 19 crystals without moments, the electronic permittivity was typically 2% from the measured one, and at worst 35% too low."}, "notes": ["The indices and the reflectance, at normal incidence, hold well below the gap and above the vibrations, and the polarisability is by Clausius and Mossotti's relation.", "Tensors have x along a and y in the plane of a and b, and a Born tensor is that of the atom at its site's listed position, with a row for each direction of the field.", "The remaining notes are on the crystal's structure and ground state.", "A real form can lie above another if it is made at high pressure or temperature. DFT can also misrank two forms, as r²SCAN puts rutile above anatase, and hcp Co above bcc.", "The gap of a halide in r²SCAN is typically 25 to 35% too narrow, by our tests."], "caution": "Some of these results are doubtful; see the notes after them.", "values": {"electronic_permittivity": 2.06, "refractive_index": 1.44, "principal_refractive_indices": [1.437, 1.437, 1.437], "birefringence": 0.0, "reflectance_below_the_gap": 0.032, "electronic_polarisability_Å3_per_formula_unit": 14.1, "electronic_permittivity_tensor": [[2.06, 0, 0], [0, 2.06, 0], [0, 0, 2.06]], "born_charges_e": [{"site": "Cs", "mean": 1.28}, {"site": "Rb", "mean": 1.28}, {"site": "Y", "mean": 3.43}, {"site": "F", "mean": -1.21, "tensor": [[-1.71, 0, 0], [0, -0.96, 0], [0, 0, -0.96]]}]}, "structure": {"cell": {"a": 9.652}, "sites": [["Cs", "8c", 0.25, 0.25, 0.25], ["Rb", "4a", 0, 0, 0], ["Y", "4b", 0.5, 0.5, 0.5], ["F", "24e", 0.2758, 0, 0]], "relaxed_in": "r²SCAN", "starting_structure": "a measured one from the Crystallography Open Database"}, "ground_state": {"method": "r²SCAN", "program": "dft", "energy_above_hull_meV_per_atom": 11, "magnetic_order": "none"}, "notes_on_the_results": {"notes": ["The structure's stability wasn't tested in HSE06. In r²SCAN a vibration at Γ is imaginary, at 72i cm⁻¹.", "The remaining notes are on the crystal's structure and ground state.", "The crystal lies 11 meV per atom above another structure of this formula, one from Alexandria in space group P-1."]}, "run_times": {"this_property": ["HSE06 single point (10 atoms, 16 k-points): 11 s on 16 vCPUs (AMD EPYC).", "HSE06 DFPT permittivity and Born charges with their ground state (10 atoms, 16 k-points, further k-points of its own for the field's response): 25 s on 16 vCPUs (AMD EPYC).", "Together these used 9.6 vCPU-minutes."]}}